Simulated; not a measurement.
{"formula": "Cs2IrCl6", "space_group": "Fm-3m", "property": "Bader charges", "method": {"name": "r²SCAN+rVV10, with Bader's analysis of the density", "program": "our DFT code", "known_error": "In our tests on over 100 crystals, our DFT code's and VASP's mean charges of an element differed by 0.01 e in the median, and by about 0.3 e at most, in perchlorates, where our DFT code's match a calculation with all the electrons."}, "notes": ["A Bader charge is not an oxidation state: in a salt it's usually smaller, and in an alloy it also counts how the atoms share the space.", "Our own script averages the atoms' charges, and gives any maximum of the density on a bond between two like atoms of a non-metal or metalloid to those atoms.", "The values leave out spin–orbit coupling.", "The remaining notes are on the crystal's structure and ground state.", "Without a U, the gap in r²SCAN+rVV10 of a compound with moments on an open d shell can be several times too narrow.", "The magnetic orders were compared without spin–orbit coupling, which is strong on Ir, and can change which is lowest.", "r²SCAN+rVV10 can choose the wrong magnetic order, or give one to a crystal that really has none."], "caution": "The crystal's structure or ground state is in some doubt; see the notes after the results.", "values": {"mean_charges_e": {"Cs": 0.87, "Ir": 1.25, "Cl": -0.5}, "mean_basin_volumes_Å3": {"Cs": 34.5, "Ir": 14.0, "Cl": 28.9}}, "structure": {"cell": {"a": 10.111}, "sites": [["Cs", "8c", 0.25, 0.25, 0.25], ["Ir", "4a", 0, 0, 0], ["Cl", "24e", 0.231, 0, 0]], "relaxed_in": "r²SCAN+rVV10", "starting_structure": "a calculated one from the Materials Project"}, "ground_state": {"method": "r²SCAN+rVV10", "program": "our DFT code", "energy_above_hull_meV_per_atom": 0, "magnetic_order": "ferromagnetic", "kind_of_order_is_decided_in_this_method": false}, "notes_on_the_results": {"notes": ["The remaining notes are on the crystal's structure and ground state.", "A distortion to a lower symmetry strains the crystal by up to 0.3%, which is averaged out in the structure that is given."]}, "run_times": {"this_property": ["Our DFT code, r²SCAN+rVV10 single point with Bader charges (9 atoms, 196 k-points, spin-polarised): 32 s on 16 vCPUs (Intel Xeon)."]}}